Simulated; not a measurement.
{"formula": "Na2UTeO7", "space_group": "Ama2", "property": "Pockels effect", "method": {"name": "r²SCAN perturbation theory for χ⁽²⁾, the Raman tensors, the Born charges and the vibrations at Γ, in a clamped cell at 0 K and at low optical frequency", "program": "The DFT code, with our own scripts for combining those by Veithen, Gonze and Ghosez's formula", "known_error": "In our tests on ten bulk crystals with gaps over 1.5 eV in r²SCAN, a main entry was typically 16% from the measured one and 0.6 to 1.3 times it, but three or four times off against films of AlN and GaN, and other entries were rougher."}, "notes": ["r is in Voigt's notation, with x, y and z along a, b and c. Symmetry gives the entries that aren't listed, and all change sign in the inverted crystal.", "Each largest value is over all polarisations of the light and directions of the field. The field's sense, which isn't given, is the one that makes r positive, and its parts' signs follow that.", "A field E changes the refractive index n by −n³rE/2.", "The tests that give the known error had no compound of U.", "The values leave out spin–orbit coupling.", "The remaining notes are on the crystal's structure and ground state.", "Where empty 5f levels set the gap, that in r²SCAN can be far narrower than a hybrid functional's, and we haven't tested it against measurement.", "With spin–orbit coupling a gap in r²SCAN is usually too narrow, so it needn't be nearer the real one than the gap without."], "structure": {"cell": {"a": 7.534, "b": 10.406, "c": 7.531}, "sites": [["Na", "4a", 0, 0, 0], ["Na", "4b", 0.25, 0.2305, 0.2621], ["U", "4b", 0.25, 0.2373, 0.75], ["Te", "4a", 0, 0, 0.5188], ["O", "4b", 0.25, 0.0532, 0.5262], ["O", "4b", 0.25, 0.1474, 0.964], ["O", "4b", 0.25, 0.3279, 0.5401], ["O", "8c", 0.0175, 0.371, 0.1955], ["O", "8c", 0.0457, 0.3786, 0.8363]], "relaxed_in": "r²SCAN", "starting_structure": "a calculated one from the Materials Project"}, "values": {"largest_r_pm_per_V": 1.7, "largest_n3r_pm_per_V": 12.3, "largest_n3r_over_the_permittivity_along_the_field_pm_per_V": 1.02, "of_the_largest_r": {"light_polarised": "at θ = 59° from z and φ = 0° from x", "field": "at θ = 39° from z and φ = 0° from x", "electrons_part_pm_per_V": 0.59, "ions_part_pm_per_V": 1.11, "clamped_permittivity_along_the_field": 12.3, "vibrations_that_give_most": [{"frequency_cm-1": 310, "part_pm_per_V": -0.81, "kinetic_energy": "72% on O and 26% on Te"}, {"frequency_cm-1": 276, "part_pm_per_V": 0.61, "kinetic_energy": "84% on O and 11% on U"}]}, "of_the_largest_n3r_over_the_permittivity": {"light_polarised": "at θ = 72° from z and φ = 0° from x", "field": "at θ = 21° from z and φ = 0° from x", "refractive_index": 1.948, "r_pm_per_V": 1.65, "electrons_part_pm_per_V": 0.53, "ions_part_pm_per_V": 1.12, "clamped_permittivity_along_the_field": 12.0, "vibrations_that_give_most": [{"frequency_cm-1": 173, "part_pm_per_V": 0.47, "kinetic_energy": "56% on Na, 19% on O, 14% on U and 10% on Te"}]}, "r_pm_per_V": {"r13": -1.59, "r51": -1.19, "r42": 0.96, "r33": -0.62, "r23": 0.03}, "electrons_parts_pm_per_V": {"r13": -0.49, "r51": -0.55, "r42": 0.33, "r33": -0.01, "r23": 0.29}, "ions_parts_pm_per_V": {"r13": -1.1, "r51": -0.64, "r42": 0.63, "r33": -0.61, "r23": -0.26}, "refractive_indices_for_light_polarised": {"along a": 1.958, "along b": 1.975, "along c": 1.861}}, "ground_state": {"method": "r²SCAN", "program": "dft", "energy_above_hull_meV_per_atom": 0, "magnetic_order": "none"}, "notes_on_the_results": {"notes": ["The electrons' response keeps r²SCAN's own gap, which is about 2.2 eV on its k-mesh, though a mesh can miss the band edges. The cell is clamped, as above its acoustic resonances, so the part that a piezoelectric strain adds is left out.", "The product n³r is largest for about the same light and field as r."]}, "run_times": {"this_property": ["r²SCAN DFPT Raman tensors and χ⁽²⁾ with their ground state (22 atoms, 48 k-points, 4×4×4 k-mesh for the field's response in a reduced basis): 16 min on 16 vCPUs (Intel Xeon).", "r²SCAN DFPT Γ-point phonons, permittivity and Born charges with their ground state (22 atoms, 60 k-points, 160-point k-mesh for the field's response in a reduced basis): 13 min on 16 vCPUs (AMD EPYC).", "Together these used 7.7 vCPU-hours."]}}